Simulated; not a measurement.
{"formula": "Ag5Hg4P8Cl5", "space_group": "C2/m", "property": "electric field gradients and quadrupole couplings", "method": {"name": "r²SCAN", "program": "dft", "known_error": "These runs use's own PAW data, which differ from the ground state's."}, "notes": ["The gradients are for atoms at rest. Vzz is the tensor's principal value of largest size. A coupling is the size of eQVzz/h, for the isotope's tabulated quadrupole moment Q (Stone, IAEA, INDC(NDS)-0833, 2021). A site's number counts its element's sites in the structure's order.", "Spin–orbit coupling is left out, which can move the gradients at and beside Hg. In our tests it moved some heavy elements' by next to nothing, and Bi's in Bi₂Se₃ by over half.", "We haven't compared a gradient at Hg with measurement, so the known error doesn't cover it.", "The remaining notes are on the crystal's structure and ground state.", "r²SCAN puts Cu's and Ag's filled d levels too high, so such a compound's gap is typically 0.6 to 1.1 eV too narrow, and can close."], "caution": "Some of these results are doubtful; see the notes after them.", "structure": {"cell": {"a": 14.527, "b": 11.011, "c": 6.302, "beta": 104.12}, "sites": [["Ag", "2a", 0, 0, 0], ["Ag", "4g", 0, 0.3553, 0], ["Ag", "4i", 0.2938, 0, 0.0547], ["Hg", "8j", 0.1542, 0.1716, 0.5321], ["P", "4i", 0.2595, 0, 0.6583], ["P", "4i", 0.3577, 0, 0.445], ["P", "8j", 0.0526, 0.3477, 0.4006], ["Cl", "2c", 0, 0, 0.5], ["Cl", "8j", 0.1395, 0.1656, 0.0239]], "relaxed_in": "r²SCAN", "starting_structure": "a calculated one from the Materials Project"}, "values": {"sites": {"Ag1": {"Vzz_1e21_V_per_m2": 10.8, "asymmetry": 0.19}, "Ag2": {"Vzz_1e21_V_per_m2": -14.9, "asymmetry": 0.06}, "Ag3": {"Vzz_1e21_V_per_m2": -15.0, "asymmetry": 0.17}, "Hg": {"Vzz_1e21_V_per_m2": -67.1, "asymmetry": 0.04, "Vzz_axis": "towards a neighbouring P", "isotope": "201Hg", "quadrupole_coupling_size_MHz": 628, "highest_NQR_line_MHz": 314}, "P1": {"Vzz_1e21_V_per_m2": -6.3, "asymmetry": 0.9}, "P2": {"Vzz_1e21_V_per_m2": -6.79, "asymmetry": 0.06}, "P3": {"Vzz_1e21_V_per_m2": -6.8, "asymmetry": 0.67}, "Cl1": {"Vzz_1e21_V_per_m2": -5.16, "asymmetry": 0.29, "isotope": "35Cl", "quadrupole_coupling_size_MHz": 10.2, "highest_NQR_line_MHz": 5.17}, "Cl2": {"Vzz_1e21_V_per_m2": 2.75, "asymmetry": 0.84, "isotope": "35Cl", "quadrupole_coupling_size_MHz": 5.43, "highest_NQR_line_MHz": 3.01}}}, "ground_state": {"method": "r²SCAN", "program": "dft", "energy_above_hull_meV_per_atom": 0, "magnetic_order": "none"}, "notes_on_the_results": {"notes": ["Among the atoms of Hg, Vzz lies along 2 different directions.", "Where the asymmetry is near 1, Vzz's sign and axis say little."]}, "run_times": {"this_property": ["r²SCAN single point with electric field gradients (22 atoms, 80 k-points): 60 s on 4 vCPUs (Intel Xeon)."]}}